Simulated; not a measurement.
{"formula": "Al4C2SeS", "space_group": "I-4", "property": "dielectric response", "method": {"name": "r²SCAN perturbation theory, at 0 K", "program": "dft", "known_error": "In our tests against measurements, in r²SCAN, electronic permittivities of main-group and closed-shell compounds were typically 4% too high (65 crystals), and static ones under 20 were 4% off (85, mostly measured at room temperature)."}, "notes": ["The indices and the reflectance, at normal incidence, hold well below the gap and above the vibrations, and the polarisability is by Clausius and Mossotti's relation. A single permittivity is a mean over directions, and the single index and the reflectance follow from the mean electronic permittivity. The principal indices are listed lowest first, and the birefringence is their spread.", "Tensors have x along a and y in the plane of a and b, and a Born tensor is that of the atom at its site's listed position, with a row for each direction of the field. An element's sites are numbered in the structure's order.", "The listed frequencies are harmonic, at Γ and transverse, with each degenerate set given once. Stability away from Γ wasn't calculated.", "The static permittivity is for a cell that keeps its shape, so it leaves out any part from a piezoelectric strain.", "The remaining notes are on the crystal's structure and ground state.", "The gap in r²SCAN is typically 20 to 30% too narrow, by our tests."], "caution": "Some of these results are doubtful; see the notes after them.", "values": {"static_permittivity": 10.3, "electronic_permittivity": 6.32, "ionic_permittivity": 4.01, "refractive_index": 2.51, "principal_refractive_indices": [2.466, 2.539, 2.539], "birefringence": 0.073, "reflectance_below_the_gap": 0.186, "electronic_polarisability_Å3_per_formula_unit": 19.3, "static_permittivity_tensor": [[10.9, 0, 0], [0, 10.9, 0], [0, 0, 9.11]], "electronic_permittivity_tensor": [[6.44, 0, 0], [0, 6.44, 0], [0, 0, 6.08]], "born_charges_e": [{"site": "Al", "mean": 2.52, "tensor": [[2.72, 0.01, -0.04], [0.01, 2.51, -0.03], [-0.01, 0.09, 2.34]]}, {"site": "C1", "mean": -2.94, "tensor": [[-2.97, -0.06, 0], [0.06, -2.97, 0], [0, 0, -2.89]]}, {"site": "C2", "mean": -2.9, "tensor": [[-2.89, 0.09, 0], [-0.09, -2.89, 0], [0, 0, -2.9]]}, {"site": "Se", "mean": -1.97, "tensor": [[-2.13, 0.02, 0], [-0.02, -2.13, 0], [0, 0, -1.67]]}, {"site": "S", "mean": -2.29, "tensor": [[-2.48, -0.04, 0], [0.04, -2.48, 0], [0, 0, -1.89]]}], "infrared_active_frequencies_cm-1": [174, 203, 267, 279, 308, 324, 334, 357, 642, 713, 715, 760], "permittivity_that_each_adds": [0.09, 0.08, 0.05, 0.13, 0.94, 0.82, 0.22, 0.15, 0.45, 0.04, 0.65, 0.4], "other_optical_frequencies_cm-1": [371, 396, 506], "highest_polar_longitudinal_frequency_cm-1": 838}, "structure": {"cell": {"a": 5.099, "c": 9.741}, "sites": [["Al", "8g", 0.1685, 0.2448, 0.1273], ["C", "2a", 0, 0, 0], ["C", "2c", 0, 0.5, 0.25], ["Se", "2b", 0, 0, 0.5], ["S", "2d", 0, 0.5, 0.75]], "relaxed_in": "r²SCAN", "starting_structure": "a calculated one from the Open Quantum Materials Database"}, "ground_state": {"method": "r²SCAN", "program": "dft", "energy_above_hull_meV_per_atom": 8, "magnetic_order": "none"}, "notes_on_the_results": {"notes": ["The k-mesh may be coarse for the vibrations. It wasn't refined further, since a small error in their forces would change the static permittivity by under 4%.", "Of the 4.01 that the ions add to the mean permittivity, 0.94 comes from the vibration at 308 cm⁻¹ (kinetic energy 57% Al, 26% S and 11% Se), 0.82 from that at 324 cm⁻¹ (50% Al and 44% S) and 0.65 from that at 715 cm⁻¹ (75% C and 24% Al). The lowest vibration that adds 0.1 or more is at 279 cm⁻¹ (50% S and 40% Al), and adds 0.13. The polar vibrations' mean frequency, weighted by what each adds and taken over inverse squares, is 373 cm⁻¹. That leaves out those under 203 cm⁻¹, which together add only 0.09.", "The lowest optical vibration's kinetic energy is 53% Al, 32% Se and 12% S, and the highest one's 77% C and 23% Al."]}, "run_times": {"this_property": ["r²SCAN DFPT Γ-point phonons, permittivity and Born charges with their ground state (8 atoms, 128 k-points, 128-point k-mesh for the density and further k-points of its own for the field's response): 23 s on 16 vCPUs (AMD EPYC)."]}}